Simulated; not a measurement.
{"material": "amorphous Hf₈₄Zr₁₆ oxide", "family": "amorphous high-κ oxides", "design": {"base": "Hf", "second": "Zr", "second_percent": 16, "third": null, "third_percent": 0, "fourth": null, "fourth_percent": 0, "nitrogen": 0}, "nominal_atomic_percent": {"Hf": 28.0, "O": 66.67, "Zr": 5.33}, "method": "One cell of this glass, which learned potentials quenched from the melt and DFT then relaxed. One cell's values scatter about the glass's. Springs kept the hot anions from pairing. So fast a quench leaves more disorder than a real glass has, and the composition may really crystallise or unmix. VASP then calculated the cells in r²SCAN+rVV10 at one k-point, without spin. A learned potential proposes how the ions follow a strain or a field, and directions in which it slides are pinned. That can leave one cell's modulus a fifth too high. The moduli are Voigt's averages, an upper bound. Neighbours are counted within 1.32 times the cation's usual distance to its three nearest anions, and their means are over the cations. The mean bond length averages each kind of bond's median. The formation energy is from the elements' crystals and molecules, with no correction. The electrons' responses are plain r²SCAN's. The spectrum is of independent electrons on a finer mesh, with the empty bands raised by HSE06's shift. Tauc's line is fitted where α is 30,000 to 200,000 per cm, and no gap is given where it ends well below the cells' lowest transitions. The index is at 633 nm, from ε∞ in a finite field, with that spectrum's dispersion.", "check_against_measurements": {"summary": "Against measurements on dense films and bulk glasses of oxides and oxynitrides, this method's mean error, and its root-mean-square error in a change, were: density 1% low and 5% (45 cases); Young's modulus 18% low and 21% (29 cases); index 1% high and 3% (34 cases); dielectric constant κ 3% low and 37% (76 cases); Tauc gap 13% low and 23% (31 cases, and 1 with no value). Over amorphous materials of all sorts, they were 1% high and 2% for 50 bond lengths, and 1% high and 13% for 53 coordination numbers. No formation energy or thermal conductivity was compared.", "properties": {"density": {"bar": "met", "least_change_taken_as_resolved": "12%"}, "Young's modulus": {"bar": "missed, with an error in a change of 21% (23% among films), against a bar of 11% and 64% for predicting no change", "least_change_taken_as_resolved": "26%"}, "refractive index": {"bar": "missed, with an error in a change of 4.1% among films, against a bar of 3.5% and 19% for predicting no change", "least_change_taken_as_resolved": "7%"}, "dielectric constant κ": {"bar": "missed, with an error in a change of 37% (45% among films), against a bar of 15% and 90% for predicting no change", "least_change_taken_as_resolved": "57%"}, "Tauc gap": {"bar": "missed, with an error in a change of 23%, against a bar of 9% and 39% for predicting no change", "least_change_taken_as_resolved": "26%"}, "mean bond length": {"bar": "missed, with an error in a change of 2.7% among films, against a bar of 2% and 22% for predicting no change", "least_change_taken_as_resolved": "4%"}, "mean coordination number": {"bar": "missed, with an error in a change of 13% (15% among films), against a bar of 10% and 69% for predicting no change", "least_change_taken_as_resolved": "17%"}}}, "atoms_in_the_cell": {"Hf": 28, "O": 66, "Zr": 5}, "density_g_per_cm3": 9.017, "youngs_modulus_gpa": 154.931, "mean_coordination": 6.455, "mean_bond_length_angstrom": 2.112, "formation_energy_ev_per_atom": -3.727, "static_dielectric_constant": 21.36, "refractive_index": 2.13, "tauc_gap_ev": 5.453, "bulk_modulus_gpa": 160.776, "shear_modulus_gpa": 57.836, "electronic_dielectric_constant": 4.399, "hse06_gap_between_levels_at_gamma_ev": 5.338, "failures": [], "structure_from_the_learned_potential": {"cubic_cell_side_angstrom": 10.648, "positions_angstrom": {"Hf": [[3.989, 3.325, 0.419], [5.068, 0.955, 2.211], [6.771, 1.977, 7.745], [5.652, 8.714, 3.642], [7.755, 7.561, 6.055], [3.261, 5.655, 8.77], [5.426, 10.551, 9.851], [2.353, 2.877, 3.134], [2.144, 8.74, 8.792], [5.558, 4.453, 5.849], [10.465, 2.35, 8.383], [9.15, 4.63, 5.519], [4.919, 7.071, 0.416], [10.355, 5.666, 8.353], [0.245, 7.699, 0.819], [2.249, 3.977, 6.154], [10.479, 1.556, 4.711], [3.664, 7.712, 5.793], [0.58, 8.726, 5.726], [8.867, 10.134, 7.628], [7.939, 7.827, 10.04], [4.442, 5.165, 3.096], [2.493, 9.48, 2.197], [9.004, 9.125, 3.203], [3.063, 1.591, 8.542], [3.074, 0.305, 5.113], [10.641, 3.749, 1.109], [6.934, 4.707, 9.546]], "O": [[6.228, 2.564, 5.76], [9.614, 3.936, 7.371], [1.012, 10.345, 4.597], [10.405, 7.901, 3.96], [5.104, 0.395, 4.238], [3.311, 7.427, 7.721], [1.614, 2.67, 7.504], [6.065, 8.584, 10.207], [6.043, 3.528, 0.294], [1.263, 1.2, 9.549], [3.171, 7.34, 10.128], [8.841, 7.666, 1.507], [8.503, 6.024, 9.247], [0.31, 2.798, 3.012], [5.225, 5.856, 9.346], [8.535, 4.186, 1.342], [7.041, 9.996, 3.08], [6.387, 4.752, 3.493], [1.993, 3.186, 1.111], [1.795, 7.1, 5.254], [1.852, 2.104, 4.984], [0.224, 5.742, 1.531], [4.57, 6.21, 4.829], [3.645, 1.274, 6.69], [10.188, 1.127, 6.689], [9.472, 0.728, 9.095], [5.775, 8.388, 5.682], [2.369, 4.958, 3.191], [6.91, 6.266, 0.515], [1.554, 5.322, 7.647], [3.527, 10.182, 8.969], [6.532, 0.621, 0.709], [0.584, 4.596, 5.173], [3.538, 8.962, 4.062], [7.038, 0.062, 8.702], [3.239, 3.629, 9.269], [4.331, 2.964, 2.432], [0.328, 9.121, 7.74], [3.938, 4.878, 7.002], [10.562, 9.685, 1.894], [4.442, 9.526, 1.678], [10.641, 3.997, 9.734], [9.524, 9.047, 10.157], [2.858, 0.771, 2.899], [7.89, 8.304, 7.965], [9.332, 5.487, 3.672], [3.844, 3.725, 4.76], [7.563, 7.618, 3.888], [9.091, 9.114, 5.704], [6.348, 4.051, 7.753], [7.905, 2.798, 9.338], [4.072, 5.287, 1.064], [7.634, 0.583, 6.418], [9.703, 1.806, 0.851], [0.635, 7.053, 9.578], [1.614, 9.375, 0.16], [6.797, 2.071, 2.699], [5.125, 1.695, 8.763], [2.554, 9.419, 6.432], [4.066, 1.271, 0.355], [7.311, 5.584, 5.876], [1.766, 7.643, 2.262], [5.32, 7.069, 2.449], [8.784, 2.759, 4.879], [9.114, 0.435, 3.805], [9.629, 6.521, 6.575]], "Zr": [[7.234, 1.222, 4.494], [7.72, 5.85, 2.46], [7.701, 2.327, 0.841], [10.574, 0.122, 0.052], [0.742, 6.111, 3.62]]}}, "structure_relaxed_by_dft": {"cubic_cell_side_angstrom": 10.623, "positions_angstrom": {"Hf": [[3.978, 3.317, 0.418], [5.044, 0.939, 2.205], [6.756, 1.984, 7.718], [5.62, 8.692, 3.637], [7.724, 7.55, 6.041], [3.247, 5.648, 8.777], [5.421, 10.528, 9.807], [2.356, 2.872, 3.138], [2.132, 8.732, 8.776], [5.543, 4.451, 5.837], [10.439, 2.339, 8.36], [9.128, 4.622, 5.501], [4.898, 7.089, 0.422], [10.335, 5.648, 8.327], [0.252, 7.671, 0.811], [2.251, 3.974, 6.151], [10.46, 1.549, 4.688], [3.662, 7.689, 5.797], [0.576, 8.691, 5.708], [8.855, 10.111, 7.605], [7.915, 7.806, 10.017], [4.441, 5.154, 3.072], [2.427, 9.47, 2.243], [8.97, 9.096, 3.198], [3.058, 1.588, 8.532], [3.078, 0.304, 5.113], [10.618, 3.733, 1.103], [6.919, 4.707, 9.527]], "O": [[6.214, 2.563, 5.738], [9.586, 3.92, 7.345], [1.04, 10.297, 4.534], [10.369, 7.874, 3.953], [5.089, 0.376, 4.232], [3.264, 7.406, 7.711], [1.61, 2.66, 7.49], [6.052, 8.578, 10.182], [6.026, 3.519, 0.288], [1.26, 1.174, 9.523], [3.156, 7.347, 10.114], [8.817, 7.639, 1.504], [8.499, 6.01, 9.236], [0.308, 2.791, 3.006], [5.218, 5.872, 9.313], [8.51, 4.185, 1.314], [7.013, 9.97, 3.058], [6.385, 4.739, 3.487], [1.991, 3.185, 1.111], [1.793, 7.074, 5.243], [1.855, 2.091, 4.985], [0.225, 5.723, 1.518], [4.568, 6.199, 4.816], [3.659, 1.283, 6.68], [10.174, 1.11, 6.667], [9.445, 0.723, 9.078], [5.75, 8.374, 5.693], [2.378, 4.957, 3.175], [6.879, 6.258, 0.51], [1.555, 5.296, 7.63], [3.531, 10.157, 8.947], [6.513, 0.609, 0.705], [0.584, 4.565, 5.16], [3.52, 8.937, 4.076], [7.029, 0.066, 8.665], [3.232, 3.621, 9.239], [4.327, 2.966, 2.425], [0.307, 9.106, 7.718], [3.933, 4.893, 6.993], [10.558, 9.649, 1.902], [4.408, 9.49, 1.703], [0.003, 3.989, 9.705], [9.512, 9.009, 10.146], [2.87, 0.79, 2.897], [7.868, 8.279, 7.951], [9.317, 5.469, 3.654], [3.835, 3.716, 4.743], [7.533, 7.604, 3.887], [9.068, 9.091, 5.681], [6.333, 4.052, 7.732], [7.894, 2.8, 9.314], [4.057, 5.284, 1.037], [7.624, 0.59, 6.395], [9.683, 1.804, 0.846], [0.652, 7.035, 9.539], [1.615, 9.347, 0.173], [6.77, 2.065, 2.686], [5.118, 1.709, 8.754], [2.535, 9.4, 6.431], [4.053, 1.264, 0.351], [7.296, 5.579, 5.865], [1.754, 7.615, 2.276], [5.3, 7.05, 2.445], [8.775, 2.747, 4.866], [9.097, 0.42, 3.8], [9.625, 6.509, 6.547]], "Zr": [[7.216, 1.225, 4.481], [7.71, 5.833, 2.444], [7.672, 2.317, 0.832], [10.548, 0.116, 0.053], [0.747, 6.093, 3.611]]}}, "run_times": ["melt and quench on the learned potential PET-MAD-S 1.6 (with VASP's single points, to correct its pressure), 6 runs (99 to 102 atoms): 6,706 to 7,341 s each on 4 vCPUs (AMD EPYC).", "r²SCAN+rVV10 relaxation in VASP, 6 runs (99 to 102 atoms): 318 to 1,533 s each on 16 vCPUs (AMD EPYC).", "r²SCAN response to a field in VASP, 4 runs (99 to 102 atoms): 930 to 1,986 s each on 16 vCPUs (AMD EPYC, Intel Xeon).", "r²SCAN+rVV10 force constants in VASP, 4 runs (99 to 102 atoms): 448 to 720 s each on 16 vCPUs (AMD EPYC).", "r²SCAN+rVV10 elastic constants in VASP, 6 runs (99 to 102 atoms): 886 to 2,136 s each on 16 vCPUs (AMD EPYC, Intel Xeon).", "HSE06 levels in VASP, 4 runs (99 to 102 atoms): 185 to 259 s each on 16 vCPUs (AMD EPYC).", "r²SCAN optical spectrum in VASP, 4 runs (99 to 102 atoms): 508 to 580 s each on 16 vCPUs (AMD EPYC, Intel Xeon)."]}